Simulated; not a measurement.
{"formula": "Sr2CuGaO3S", "space_group": "P4/nmm", "property": "Bader charges", "method": {"name": "r²SCAN, with Bader's analysis of the density", "program": "our DFT code", "known_error": "In our tests on over 100 crystals, our DFT code's and VASP's mean charges of an element differed by 0.01 e in the median, and by about 0.3 e at most, in perchlorates, where our DFT code's match a calculation with all the electrons."}, "notes": ["A Bader charge is not an oxidation state: in a salt it's usually smaller, and in an alloy it also counts how the atoms share the space.", "Our own script averages the atoms' charges, and gives any maximum of the density on a bond between two like atoms of a non-metal or metalloid to those atoms.", "The remaining notes are on the crystal's structure and ground state.", "r²SCAN puts Cu's and Ag's filled d levels too high, so such a compound's gap is typically 0.8 to 1.5 eV too narrow, and can close."], "values": {"mean_charges_e": {"Sr": 1.57, "Cu": 0.43, "Ga": 1.9, "O": -1.43, "S": -1.18}, "mean_basin_volumes_Å3": {"Sr": 16.2, "Cu": 12.4, "Ga": 7.8, "O": 13.8, "S": 23.1}}, "structure": {"origin_choice": 2, "cell": {"a": 3.858, "c": 15.746}, "sites": [["Sr", "2c", 0.25, 0.25, 0.1843], ["Sr", "2c", 0.25, 0.25, 0.4134], ["Cu", "2a", 0.75, 0.25, 0], ["Ga", "2c", 0.25, 0.25, 0.6884], ["O", "2c", 0.25, 0.25, 0.5693], ["O", "4f", 0.75, 0.25, 0.2884], ["S", "2c", 0.25, 0.25, 0.9099]], "relaxed_in": "r²SCAN", "starting_structure": "a calculated one from the Materials Project"}, "ground_state": {"method": "r²SCAN", "program": "our DFT code", "energy_above_hull_meV_per_atom": 15, "magnetic_order": "none"}, "run_times": {"this_property": ["Our DFT code, r²SCAN single point with Bader charges (16 atoms, 196 k-points): 15 s on 4 vCPUs (AMD EPYC)."]}}